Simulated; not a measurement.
{"title": "Ca dissolved in hexagonal VN", "series": ["Ca in conducting nitrides, on a metal's site", "Guests in hexagonal VN, on the V site"], "method": "Plane-wave PAW DFT in our DFT code, in a neutral periodic cell of the ideal crystal, of fixed size, at 0 K, with no zero-point energy or spin–orbit coupling. The learned potential PET-OMat-S 1.0 proposed starting structures, and gives none of the values. r²SCAN relaxed them with quicker settings: a 2×2×2 k-mesh, a smearing of 0.2 eV, coarser grids, larger cores for a host's late metals, and plane waves that fade out around 390 eV. r²SCAN's energies are single points at those structures, on a 6×6×6 mesh (interpolated from a coarser one) with that cutoff at 510 eV and a search for lower electronic and magnetic states, and are extrapolated from a smearing of 0.1 eV to none. PBEsol, RPBE and optB86b-vdW gave single points on the coarse mesh, with spin only where r²SCAN has moments and with those structures stretched to each one's own lattice, and take r²SCAN's correction for the mesh.", "definitions": "A solution energy is that of putting one guest atom in the crystal, and is positive where that costs energy. The guest comes from face-centred cubic Ca. A removed host atom goes to a reservoir at either of two limits. Each is where the host meets that pure element (body-centred cubic V; N₂ gas) or, if that comes first, where the other element's vacancies cost nothing. Each method has its own limits, which are named as in r²SCAN. These are outer bounds, which ignore antisites, the host's other compounds and any that the guest would form. A relaxation volume is by how much the defect would swell the crystal at a fixed shape (which the bulk modulus also assumes), from the cell's pressure. The strain energy is roughly what that swelling would take off the solution energy, and hasn't been taken off. A route's highest saddle includes the making of any vacancy, and so is its activation energy in equilibrium, along its easiest direction. Routes and sites that aren't listed aren't compared, and may be lower.", "known_errors": "These solution energies haven't been checked against measurements. In compounds, activation energies were on average 51% off the measured ones, and 9 of 10 were too high. That misses our mark for the values. In tests, a final mesh 1.6 times as dense moved 9 solution energies by 0.03 eV on average (0.9% of their size, and 0.06 eV at most). Cells of twice the size moved 15 solution energies by 0.05 eV on average (1.4% of their size, and 0.19 eV at most). VASP in our DFT code's place moved 9 solution energies by 0.01 eV on average (0.3% of their size, and 0.03 eV at most).", "doubts": ["Some of these results are doubtful; see the notes after them."], "host": {"name": "hexagonal VN", "structure": "WC type", "space_group": "P-6m2 (187)", "r²SCAN lattice constants, Å": [2.728, 2.728, 2.633], "r²SCAN bulk modulus, GPa": 359, "supercell": "128 sites, at least 10.53 Å from their images", "formation energy, eV per atom": {"r²SCAN": -1.35, "PBEsol": -1.38, "RPBE": -0.97, "optB86b-vdW": -1.37}, "r²SCAN mean Bader charges, e": {"V": 1.49, "N": -1.49}, "r²SCAN chemical potentials, in eV from the pure elements'": {"V-rich": {"V": 0.0, "N": -2.71}, "N-rich": {"V": -2.71, "N": 0.0}}}, "sites": {"on the V site": {"solution energy, eV": {"against pure V": {"r²SCAN": 4.76, "PBEsol": 4.99, "RPBE": 4.7, "optB86b-vdW": 4.68}, "V-rich": {"r²SCAN": 4.76, "PBEsol": 4.99, "RPBE": 4.7, "optB86b-vdW": 4.68}, "N-rich": {"r²SCAN": 2.05, "PBEsol": 2.23, "RPBE": 2.76, "optB86b-vdW": 1.95}}, "agreement": "r²SCAN, PBEsol, RPBE and optB86b-vdW put its value against pure V from 4.68 to 4.99 eV, a spread of 7% of r²SCAN's value.", "in r²SCAN": {"guest's nearest atoms' distances, Å": {"N": [2.2, 2.2, 2.2, 2.2, 2.2, 2.2], "V": [2.66, 2.66, 2.78, 2.78, 2.78, 2.78, 2.78, 2.78]}, "guest's Bader charge, e": 1.23, "guest's Bader volume, Å³": 8.9, "guest's moment, μB": 0.06, "relaxation volume, Å³": 9.4, "those distances in the perfect crystal, Å": {"N": [2.05, 2.05, 2.05, 2.05, 2.05, 2.05], "V": [2.63, 2.63]}, "guest's distance from the site, Å": 0.0, "largest move of a host atom, Å": 0.15, "strain energy of the fixed cell, eV": 0.09, "atoms around the guest (x y z from it, Å)": "N 0.00 1.68 -1.42; N -1.45 -0.84 1.42; N -1.45 -0.84 -1.42; N 0.00 1.68 1.42; N 1.45 -0.84 -1.42; N 1.45 -0.84 1.42; V 0.00 0.00 -2.66; V 0.00 0.00 2.66; V -2.78 -0.02 0.00; V -1.37 2.42 0.00; V 1.37 2.42 0.00; V -1.41 -2.40 0.00; V 1.41 -2.40 0.00; V 2.78 -0.02 0.00; N -2.72 1.57 -1.31; N -2.72 1.57 1.31; N 0.00 -3.15 1.31; N 0.00 -3.15 -1.31; N 2.73 1.57 -1.31; N 2.73 1.57 1.31"}}}, "compared": {"V-rich": {"each route's highest saddle over the guest on its lowest site, eV": {"by V vacancies": {"r²SCAN": 6.37, "PBEsol": 6.67, "RPBE": 5.7, "optB86b-vdW": 6.46}}}, "N-rich": {"each route's highest saddle over the guest on its lowest site, eV": {"by V vacancies": {"r²SCAN": 3.66, "PBEsol": 3.91, "RPBE": 3.75, "optB86b-vdW": 3.73}}}}, "notes_on_the_results": {"doubts": ["The final run for the guest on the V site fell 0.28 eV into another electronic or magnetic state, and the atoms weren't relaxed again.", "The route by V vacancies has doubts, which its own record lists."]}, "run_times": ["r²SCAN relaxation of the perfect supercell, in our DFT code (128 atoms): 50 s on 16 vCPUs (AMD EPYC).", "r²SCAN single points at the full cutoff, on the fine mesh with a search for lower electronic states, and on the coarse mesh, in our DFT code (128 atoms): 379 s on 32 vCPUs (AMD EPYC).", "single points in PBEsol, RPBE, optB86b-vdW, in our DFT code (128 atoms): 97 s on 8 vCPUs (AMD EPYC).", "relaxations of a reference crystal or molecule in each functional, in our DFT code, 8 runs (1 to 4 atoms): 7 to 26 s each on 8 vCPUs (AMD EPYC).", "a search for single sites' forms with the learned potential PET-OMat-S 1.0, which only proposes structures (128 atoms): 58 s on 4 vCPUs (AMD EPYC).", "r²SCAN relaxations of one site, in our DFT code (128 atoms): 99 s on 8 vCPUs (AMD EPYC 9755).", "r²SCAN single points at the full cutoff, on the fine mesh with a search for lower electronic states, and on the coarse mesh, in our DFT code (128 atoms): 86 s on one H100.", "single points in PBEsol, RPBE, optB86b-vdW, in our DFT code (128 atoms): 35 s on one H100."]}